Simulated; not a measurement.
{"formula": "K2RuOs3O12", "space_group": "C2", "property": "electric field gradients and quadrupole couplings", "method": {"name": "r²SCAN", "program": "dft", "known_error": "These runs use the DFT code's usual PAW data, as the ground state did."}, "notes": ["The gradients are for atoms at rest. Vzz is the tensor's principal value of largest size. A coupling is the size of eQVzz/h, for the isotope's tabulated quadrupole moment Q (Stone, IAEA, INDC(NDS)-0833, 2021). A site's number counts its element's sites in the structure's order.", "Spin–orbit coupling is left out, which can move the gradients at and beside Os. In our tests it moved some heavy elements' by next to nothing, and Bi's in Bi₂Se₃ by over half.", "The gradients are those of the magnetic state, whose order, uneven filling of the orbitals or slight distortion can give a site a gradient or an asymmetry that the structure's symmetry forbids. Where it makes a site's atoms differ, the largest is given. An NQR line leaves out the hyperfine field of that order, which would split it.", "The remaining notes are on the crystal's structure and ground state.", "Without a U, r²SCAN can turn an insulating oxide or halide with moments into a metal.", "The magnetic orders were compared without spin–orbit coupling, which is strong on Ru and Os, and can change which is lowest.", "r²SCAN can give a metal moments that are too large, or that the real one lacks, and can choose the wrong order."], "caution": "Some of these results are doubtful; see the notes after them.", "values": {"sites": {"K": {"Vzz_1e21_V_per_m2": -0.91, "asymmetry": 0.25, "isotope": "39K", "quadrupole_coupling_size_MHz": 1.33, "highest_NQR_line_MHz": 0.671}, "Ru": {"Vzz_1e21_V_per_m2": -0.92, "asymmetry": 0.95, "isotope": "101Ru", "quadrupole_coupling_size_MHz": 10.2, "highest_NQR_line_MHz": 2.71}, "Os1": {"Vzz_1e21_V_per_m2": -10.3, "asymmetry": 0.73, "Vzz_axis": "at 41° to its shortest bond (to O)", "isotope": "189Os", "quadrupole_coupling_size_MHz": 213, "highest_NQR_line_MHz": 116}, "Os2": {"Vzz_1e21_V_per_m2": 11.5, "asymmetry": 0.96, "Vzz_axis": "at 86° to its shortest bond (to O)", "isotope": "189Os", "quadrupole_coupling_size_MHz": 239, "highest_NQR_line_MHz": 136}, "O1": {"Vzz_1e21_V_per_m2": 5.86, "asymmetry": 0.62, "isotope": "17O", "quadrupole_coupling_size_MHz": 3.63, "highest_NQR_line_MHz": 1.02}, "O2": {"Vzz_1e21_V_per_m2": 7.34, "asymmetry": 0.29, "isotope": "17O", "quadrupole_coupling_size_MHz": 4.54, "highest_NQR_line_MHz": 1.34}, "O3": {"Vzz_1e21_V_per_m2": 6.63, "asymmetry": 0.27, "isotope": "17O", "quadrupole_coupling_size_MHz": 4.11, "highest_NQR_line_MHz": 1.22}, "O4": {"Vzz_1e21_V_per_m2": 4.6, "asymmetry": 0.31, "isotope": "17O", "quadrupole_coupling_size_MHz": 2.84, "highest_NQR_line_MHz": 0.838}, "O5": {"Vzz_1e21_V_per_m2": 6.85, "asymmetry": 0.24, "isotope": "17O", "quadrupole_coupling_size_MHz": 4.24, "highest_NQR_line_MHz": 1.26}, "O6": {"Vzz_1e21_V_per_m2": 7.21, "asymmetry": 0.18, "isotope": "17O", "quadrupole_coupling_size_MHz": 4.46, "highest_NQR_line_MHz": 1.33}}}, "structure": {"cell": {"a": 12.287, "b": 7.163, "c": 7.111, "beta": 124.89}, "sites": [["K", "4c", 0.1234, 0, 0.3785], ["Ru", "2a", 0, 0.4578, 0], ["Os", "2b", 0, 0.4632, 0.5], ["Os", "4c", 0.2498, 0.7094, 0.9968], ["O", "4c", 0.0674, 0.4494, 0.3212], ["O", "4c", 0.1215, 0.6596, 0.6756], ["O", "4c", 0.1263, 0.2745, 0.6903], ["O", "4c", 0.1267, 0.6415, 0.0573], ["O", "4c", 0.1275, 0.2536, 0.0759], ["O", "4c", 0.184, 0.9583, 0.9342]], "relaxed_in": "r²SCAN", "starting_structure": "a calculated one from the Alexandria database"}, "ground_state": {"method": "r²SCAN", "program": "dft", "energy_above_hull_meV_per_atom": 32, "magnetic_order": "antiferromagnetic", "kind_of_order_is_decided_in_this_method": false}, "notes_on_the_results": {"notes": ["By Löwdin's projections in the DFT code, Os1's d orbitals hold 5.64 electrons, and dxy + dx²−y² − (dxz + dyz)/2 − dz² is −0.05, with z along the axis of Vzz; Os2's d orbitals hold 5.64 electrons, and dxy + dx²−y² − (dxz + dyz)/2 − dz² is +0.04, with z along the axis of Vzz. These counts move charge from anions to cations, so they compare only between sites with like neighbours, and to about 0.03 electron. A positive imbalance makes Vzz more positive, but uneven p orbitals, which aren't counted, often outweigh it.", "At K, Ru, O1, O2, O3, O4, O5 and O6, a coarser mesh of k-points may change the gradient by up to a quarter, or by 0.04 × 10²¹ V/m² where it is small.", "We haven't compared a gradient at Os1 and Os2 with measurement, so the known error doesn't cover it.", "The gradient at Os or Ru depends on how its open d shell is filled, which spin–orbit coupling, left out here, can change. In our tests on four salts of Fe with nearly degenerate d orbitals, the splittings were mostly 1.6 to 3 times too large.", "Where the asymmetry is near 1, Vzz's sign and axis say little.", "The remaining notes are on the crystal's structure and ground state.", "The crystal's relaxation began in space group R-3m with 18 atoms in the primitive cell, and didn't keep that symmetry.", "The magnetic order is undecided, since the lowest states are too close to rank with confidence.", "Against the structure on which the magnetic orders were first compared, the lowest one's relaxation shifts atoms by up to 0.28 Å."]}, "run_times": {"this_property": ["r²SCAN single point with electric field gradients (36 atoms, 200 k-points, spin-polarised): 6.9 min on 16 vCPUs (Intel Xeon).", "r²SCAN single point with electric field gradients on a coarser k-mesh as a check (36 atoms, 96 k-points, spin-polarised): 2.0 min on 16 vCPUs (Intel Xeon).", "r²SCAN single point (36 atoms, 256 k-points, spin-polarised): 13 min on 16 vCPUs (Intel Xeon).", "Together these used 5.9 vCPU-hours."]}}